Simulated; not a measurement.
{"formula": "ZnP2S6", "space_group": "C2/c", "property": "point defect", "of": {"defect": "Cu on Zn's site"}, "method": {"name": "r²SCAN supercell at one k-point, searched from several starting structures in PBEsol, corrected for its size, and set against HSE06's band edges", "program": "VASP 6.6.1, with our DFT code for the band edges and the permittivity, and pydefect 0.10.1 for the correction", "known_error": "Twenty-four acceptors' levels were 0.26 eV from measured ones on average, and mostly too deep; formation energies were 0.5 eV off for Schottky and Frenkel pairs, nearly all in halides, and a like calculation of neutral oxygen vacancies was 0.8 eV off."}, "notes": ["Charges from +1 to −3 were calculated, in a supercell of 54 atoms whose images lie 11.2 Å apart. There, at one mean-value k-point, away from Γ, VASP relaxed 17 defect structures with PBEsol, and then, with r²SCAN, the best at each charge that the defect held. A relaxation stops, often at its first step in the second functional, once it is predicted to gain under 4 meV more in the first or 8 meV in the second, and that gain is counted. One that runs out of steps may have up to 50 meV left. The size correction (after Kumagai and Oba) uses a static permittivity of 7.5 to 10.8 by axis.", "Each charge's spin was chosen at a k-point that splits degenerate levels, and in PBEsol unless another came close there, so a higher one may be the true one. Only the nearest neighbours are listed, so longer bonds may be left out.", "The remaining notes are on the crystal's structure and ground state.", "The gap in r²SCAN is typically 20 to 30% too narrow, by our tests."], "caution": "Some of these results are doubtful; see the notes after them.", "values": {"stable_charges": null, "transition_levels": null, "formation_energy_with_fermi_level_at_valence_band_top_eV": null, "formation_energy_with_fermi_level_in_mid_gap_eV": null}, "structure": {"cell": {"a": 12.508, "b": 12.54, "c": 5.671, "beta": 116.63}, "sites": [["Zn", "4e", 0, 0.2132, 0.25], ["P", "8f", 0.219, 0.4152, 0.3005], ["S", "8f", 0.1067, 0.0864, 0.5923], ["S", "8f", 0.1299, 0.2854, 0.1034], ["S", "8f", 0.1515, 0.44, 0.5793]], "relaxed_in": "r²SCAN", "starting_structure": "a calculated one from the Alexandria database"}, "ground_state": {"method": "r²SCAN", "program": "our DFT code", "energy_above_hull_meV_per_atom": 45, "magnetic_order": "none"}, "notes_on_the_results": {"notes": ["The band edges are HSE06's, by our DFT code, 3.0 eV apart. Aligned by the mean electrostatic potential, HSE06's valence-band top lies 0.44 eV below r²SCAN's, and its conduction-band bottom 0.26 eV above r²SCAN's, whose gap is 2.35 eV with the supercell's settings. Unless it is said below, a deep level stays put while those edges move, so its depth changes by that edge's shift.", "The defect's levels aren't settled, since at a charge of −3 the whole cell rearranged. Started from the same rearrangement, the perfect supercell gains nothing that matters in PBEsol, so the rearrangement is the defect's own, and reaches too far for this cell.", "The study goes on without counting those runs of the defect, so none of the numbers below is settled. As the Fermi level rises through the gap, the defect's charge goes from +1 to 0, then −1, then −3. (+1/0) lies 0.34 eV above the valence-band top and 2.70 eV below the conduction-band bottom. (0/−1) lies 0.94 eV above the valence-band top and 2.11 eV below the conduction-band bottom. (−1/−3) lies 2.71 eV above the valence-band top and 0.33 eV below the conduction-band bottom. It takes more than one electron at once (negative U), and there the charge −2 lies 0.34 eV higher. But one of the defect's orbitals is on the border between those that move with their band edge and those that don't, which leaves its donor level (between 2.70 and 3.04 eV below the conduction-band bottom) unsettled.", "At a charge of −1, it has 4 S at 2.25 to 2.35 Å, where Zn had 4 S at 2.32 to 2.40 Å. At a charge of 0, with one unpaired electron and 59% of the atoms' spin on one Cu and one S, it has 4 S at 2.25 to 2.35 Å, where Zn had 4 S at 2.32 to 2.40 Å. At a charge of +1, with two unpaired electrons and 48% of the atoms' spin on one Cu and two S, it has 4 S at 2.26 to 2.36 Å, where Zn had 4 S at 2.32 to 2.40 Å. At a charge of −3, it has 4 S at 2.27 to 2.37 Å, where Zn had 4 S at 2.32 to 2.40 Å, and one S atom has moved 0.9 Å towards the defect's site.", "Formation energy, not settled: −0.02 eV with the Fermi level in mid-gap (0.22 eV at the valence-band top and −2.21 eV at the conduction-band bottom), under the conditions of growth that favour the defect most, with chemical potentials, counted from the elements at 0 K, of −0.82 eV for Cu and −2.00 eV for Zn, in equilibrium with solid P₄S₁₀ from the Materials Project, solid Zn₄(P₂S₆)₃ from the Materials Project and solid CuZnPS₄ from our own calculations. Where the energy is below zero, the defect would form until it had moved the Fermi level. These energies put the crystal 45 meV per atom above its competing phases of other formulas, so it is taken as level with them, which narrows the chemical potentials' range or fixes them.", "At a charge of 0 the defect can capture an electron from the conduction-band bottom, which frees 2.11 eV. Its luminescence isn't settled, since its levels aren't, so these numbers are only for information. The atoms then move, by 1.4 amu^½ Å in mass-weighted distance, and give 0.26 eV to phonons, so the emission peaks at 1.85 eV. Of that relaxation, 0.12 eV is the correction for the cell's size, mostly for the ions' polarisation beyond it. The motion and its forces are only those within the cell. By the forces that set off that motion, the phonons' mean energy is 56 meV, and so the Huang–Rhys factor is 4.6. That makes the band 0.28 eV wide at half its height in the cold, and 0.32 eV at 300 K. The two states' parabolas cross 3.3 eV up, which is the classical barrier to capture without light. Any error in HSE06's gap passes into these energies.", "At a charge of −3 at least one starting structure didn't settle, or rearranged the whole cell, and is left out. Where Cu has a partly filled d or f shell, its levels are less sure, since r²SCAN misplaces such a shell.", "These further numbers aren't settled. Another state at a charge of −3 isn't counted, since the whole cell rearranged. If it is counted, then by r²SCAN's own states, at +1, 0, −1, −2 and −3, (−1/−3) lies 0.61 eV below the conduction-band bottom."]}, "run_times": {"this_property": ["Our DFT code, r²SCAN single point (18 atoms, 24 k-points): 16 s on 4 vCPUs (Intel Xeon).", "Our DFT code, HSE06 single point with band energies (18 atoms, 24 k-points, bands at 3 k-points): 69 s on 16 vCPUs (AMD EPYC).", "Our DFT code, r²SCAN single point with band energies (18 atoms, 45 k-points, bands at 4 k-points): 18 s on 4 vCPUs (Intel Xeon).", "Our DFT code, r²SCAN DFPT Γ-point phonons, permittivity and Born charges with their ground state (18 atoms, 45 k-points, further k-points of its own for the field's response): 35 s on 16 vCPUs (AMD EPYC).", "pydefect, finite-size charge corrections, 29 runs: 2 to 3 s each on 4 vCPUs (AMD EPYC), summing to 61 s.", "Its runs, timed or not, include those on the perfect crystal, and any on an element, but not those behind its hull of competing phases."]}}